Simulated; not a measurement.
{"formula": "LaYSb", "space_group": "P4/nmm", "property": "Bader charges", "method": {"name": "r²SCAN+rVV10, with Bader's analysis of the density", "program": "our DFT code", "known_error": "In our tests on over 100 crystals, our DFT code's and VASP's mean charges of an element differed by 0.01 e in the median, and by about 0.3 e at most, in perchlorates, where our DFT code's match a calculation with all the electrons."}, "notes": ["A Bader charge is not an oxidation state: in a salt it's usually smaller, and in an alloy it also counts how the atoms share the space.", "Our own script averages the atoms' charges, and gives any maximum of the density on a bond between two like atoms of a non-metal or metalloid to those atoms.", "Electrons between the atoms, as in an electride, count as an atom's unless the density has a maximum there.", "The values leave out spin–orbit coupling."], "caution": "Some of these results are doubtful; see the notes after them.", "values": {"mean_charges_e": {"La": 1.25, "Y": null, "Sb": -1.99}, "mean_basin_volumes_Å3": {"La": 27.6, "Y": 22.2, "Sb": 42.3}, "electrons_outside_the_atoms_per_formula_unit": null}, "structure": {"origin_choice": 2, "cell": {"a": 4.583, "c": 8.878}, "sites": [["La", "2c", 0.25, 0.25, 0.3559], ["Y", "2a", 0.75, 0.25, 0], ["Sb", "2c", 0.25, 0.25, 0.7392]], "relaxed_in": "r²SCAN+rVV10", "starting_structure": "a calculated one from the Alexandria database"}, "ground_state": {"method": "r²SCAN+rVV10", "program": "our DFT code", "energy_above_hull_meV_per_atom": 4, "magnetic_order": "ferrimagnetic", "kind_of_order_is_decided_in_this_method": false}, "notes_on_the_results": {"notes": ["The density has maxima away from the nuclei, whose 0.14 electrons per formula unit belong to no atom.", "Some are so faint that a small change of the density could remove them. Y has +0.88 e with them and about +0.77 without, so its charge is not settled.", "The remaining notes are on the crystal's structure and ground state.", "The magnetic order is undecided, since the lowest states are too close to rank with confidence. DFT often gives a metal weak moments that the real one lacks, so this one's may not be real."]}, "run_times": {"this_property": ["Our DFT code, r²SCAN+rVV10 single point with Bader charges, 2 runs (6 atoms, 486 k-points, spin-polarised): 51 s to 2.4 min each on 4 vCPUs (AMD EPYC)."]}}